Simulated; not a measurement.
{"formula": "NaAg3HfSe4", "space_group": "P-43m", "property": "phonon spectrum", "method": {"name": "harmonic phonons by finite displacements in r²SCAN+rVV10", "program": "The DFT code for the forces and phonopy 4.13 for the interpolation, with our own scripts for the force constants and sums", "known_error": "In our tests of r²SCAN on insulators without moments, the highest optical frequency at Γ, without any longitudinal shift, was typically 1.3% from the measured one (91 crystals) and the entropy at 298 K 1.2% (62), with nine in ten within about 6 and 4%, but one soft polar mode was 30% too low."}, "notes": ["The force constants are from frozen waves at 4 distinct wavevectors, on a superlattice that is at least 12 Å across.", "The LO–TO splitting is from Born charges and ε∞ found by perturbation theory with r²SCAN.", "The optical frequencies at Γ are without the shift of the longitudinal modes.", "The sums over the modes are given whether or not the crystal survives to each temperature, and leave out anharmonicity and thermal expansion.", "An instability between the calculated wavevectors could be missed, as could a weak one to a uniform strain.", "The Debye temperature is that of a Debye spectrum with the same mean frequency, and can lie far from the usual one, which rests on the sound waves.", "The dispersion's lines are in the reciprocal axes of the conventional cell, and run from Γ up to the wave that doubles the primitive cell. A point with * is interpolated, which is least sure for the lowest branches, and can make a real mode imaginary. At ζ = 0 the longitudinal modes have their shift for that direction.", "The values leave out spin–orbit coupling.", "The remaining notes are on the crystal's structure and ground state.", "r²SCAN+rVV10 puts Cu's and Ag's filled d levels too high, so such a compound's gap is typically 0.6 to 1.1 eV too narrow, and can close."], "caution": "Some of these results are doubtful; see the notes after them.", "structure": {"cell": {"a": 6.258}, "sites": [["Na", "1a", 0, 0, 0], ["Ag", "3c", 0, 0.5, 0.5], ["Hf", "1b", 0.5, 0.5, 0.5], ["Se", "4e", 0.2659, 0.2659, 0.2659]], "relaxed_in": "r²SCAN+rVV10", "starting_structure": "a calculated one from the Open Quantum Materials Database"}, "values": {"has_imaginary_modes": null, "highest_frequency_cm-1": 251, "optical_frequencies_at_gamma_cm-1": [28, 28, 28, 82, 82, 82, 92, 92, 92, 142, 142, 142, 146, 146, 146, 153, 153, 160, 160, 160, 226, 240, 240, 240], "highest_longitudinal_frequency_at_gamma_cm-1": 251, "frequencies_at_zone_boundary_cm-1": {"M": [8, 32, 32, 39, 49, 49, 70, 89, 89, 92, 96, 99, 126, 137, 139, 139, 146, 146, 158, 158, 159, 163, 163, 234, 242, 242, 242], "R": [12, 12, 12, 51, 51, 51, 69, 69, 90, 90, 90, 112, 140, 140, 140, 140, 140, 140, 161, 161, 162, 162, 162, 229, 243, 243, 243], "X": [14, 14, 31, 31, 33, 58, 83, 85, 85, 92, 92, 95, 136, 141, 141, 143, 143, 149, 151, 151, 161, 161, 165, 234, 239, 239, 246]}, "dispersion_cm-1": {"(ζ, 0, 0)": {"ζ = 0": [0, 0, 0, 28, 28, 28, 82, 82, 82, 92, 92, 92, 142, 142, 146, 146, 146, 152, 153, 153, 160, 160, 161, 226, 240, 240, 251], "ζ = 1/4*": [11, 11, 29, 29, 31, 39, 83, 83, 87, 90, 92, 92, 141, 141, 144, 145, 145, 147, 152, 153, 160, 160, 163, 229, 240, 240, 249], "ζ = 1/2": [14, 14, 31, 31, 33, 58, 83, 85, 85, 92, 92, 95, 136, 141, 141, 143, 143, 149, 151, 151, 161, 161, 165, 234, 239, 239, 246]}, "(ζ, ζ, 0)": {"ζ = 0": [0, 0, 0, 28, 28, 28, 82, 82, 82, 92, 92, 92, 142, 142, 146, 146, 146, 152, 153, 153, 160, 160, 161, 226, 240, 240, 251], "ζ = 1/4*": [21, 23, 29, 32, 34, 44, 82, 85, 87, 90, 94, 94, 135, 138, 144, 144, 146, 146, 153, 156, 161, 162, 162, 231, 240, 241, 246], "ζ = 1/2": [8, 32, 32, 39, 49, 49, 70, 89, 89, 92, 96, 99, 126, 137, 139, 139, 146, 146, 158, 158, 159, 163, 163, 234, 242, 242, 242]}, "(ζ, ζ, ζ)": {"ζ = 0": [0, 0, 0, 28, 28, 28, 82, 82, 82, 92, 92, 92, 142, 142, 146, 146, 146, 152, 153, 153, 160, 160, 161, 226, 240, 240, 251], "ζ = 1/4*": [23, 23, 26, 37, 37, 48, 82, 82, 88, 88, 93, 102, 135, 138, 138, 143, 144, 144, 156, 156, 161, 162, 162, 232, 241, 241, 244], "ζ = 1/2": [12, 12, 12, 51, 51, 51, 69, 69, 90, 90, 90, 112, 140, 140, 140, 140, 140, 140, 161, 161, 162, 162, 162, 229, 243, 243, 243]}}, "density_of_states": {"bin_width_cm-1": 20, "percent_of_modes": [4, 13, 5, 2, 18, 2, 8, 22, 11, 0, 0, 5, 9]}, "mean_frequency_cm-1": 123, "mean_frequency_by_element_cm-1": {"Na": 136, "Ag": 81, "Hf": 136, "Se": 148}, "debye_temperature_of_the_mean_frequency_K": 236, "widest_gap_cm-1": 61, "branch_groups": [{"branches": 6, "range_cm-1": [0, 58], "kinetic_energy_percent": {"Ag": 59, "Se": 30}}, {"branches": 6, "range_cm-1": [69, 112], "kinetic_energy_percent": {"Ag": 58, "Hf": 19, "Se": 19}}, {"branches": 11, "range_cm-1": [126, 165], "kinetic_energy_percent": {"Se": 57, "Na": 23, "Ag": 17}}, {"branches": 4, "range_cm-1": [226, 251], "kinetic_energy_percent": {"Se": 71, "Hf": 24}}], "zero_point_energy_meV_per_atom": 22.9, "vibrational_free_energy_meV_per_atom": {"50 K": 21, "100 K": 13, "200 K": -15, "298 K": -55, "600 K": -222, "1000 K": -503}, "vibrational_entropy_J_per_K_mol_atoms": {"50 K": 9.1, "100 K": 19.6, "200 K": 34.3, "298 K": 43.8, "600 K": 60.9, "1000 K": 73.5}, "isochoric_heat_capacity_J_per_K_mol_atoms": {"50 K": 11.3, "100 K": 18.8, "200 K": 23.0, "298 K": 24.0, "600 K": 24.7, "1000 K": 24.9}, "isochoric_specific_heat_at_298_K_J_per_g_K": 0.257, "mean_on_site_force_constant_N_per_m": {"Na": 27, "Ag": 57, "Hf": 261, "Se": 123}, "rms_displacement_along_one_axis_at_298_K_Å": null, "rms_displacement_along_one_axis_at_0_K_Å": null}, "ground_state": {"method": "r²SCAN+rVV10", "program": "dft", "energy_above_hull_meV_per_atom": 71, "magnetic_order": "none"}, "notes_on_the_results": {"notes": ["The zone's boundary is listed only where a wave doubles the cell. The softest mode there has 67% of its kinetic energy on Ag and 33% on Se. Ag moves furthest.", "A mode at Γ or on the zone's boundary is too soft, beside the calculation's noise, to be sure of its frequency or that it's real, so the displacements are unsettled and may be far off, and the sums at 50 to 200 K are less sure than the rest."]}, "run_times": {"this_property": ["r²SCAN+rVV10 single point (9 atoms, 128 k-points): 8 s on 4 vCPUs (AMD EPYC).", "r²SCAN+rVV10 single point, 15 runs: from 8 s (9 atoms, 128 k-points) to 73 s (18 atoms, 64 k-points) on 16 vCPUs, summing to 7.0 min.", "r²SCAN DFPT permittivity and Born charges with their ground state (9 atoms, 54 k-points, further k-points of its own for the field's response): 21 s on 4 vCPUs (AMD EPYC).", "phonopy, phonon spectrum and thermal properties from given force constants (9 atoms): 2 s on 4 vCPUs (AMD EPYC).", "phonopy, phonon density of states from given force constants (9 atoms): 2 s on 4 vCPUs (AMD EPYC).", "phonopy, phonon dispersion from given force constants (9 atoms): 1 s on 4 vCPUs (AMD EPYC).", "Together these used 1.9 vCPU-hours."]}}